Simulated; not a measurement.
{"film": "amorphous SiOₓ with x = 1.5", "guest": "K", "method": "Plane-wave PAW DFT in our DFT code, at Γ, in fixed periodic cells with one added atom of the guest. Many starts were proposed by a learned potential, and r²SCAN found every structure here, with a cutoff of 330 eV, coarse grids and a held total spin. Energies are single points at those structures, with a free spin and the program's search for lower electronic states, in r²SCAN, r²SCAN+rVV10 and PBEsol at 570 eV, and in HSE06 and DD-PBE0 at 510 eV. (The cutoffs are smooth, and the program's warnings quote their upper ends, 10% higher.) Another method may prefer another site, spin or path than r²SCAN's. DD-PBE0 is PBE0 with 1/ε∞ of exact exchange, here 0.39. A full shell with a wide gap was tested for a magnetic state only in r²SCAN. There is no spin–orbit coupling, and no thermal or zero-point term. A cell's highest filled and lowest empty Kohn–Sham levels are given where they lie at the guest, shifted for its images, which can put them outside the gap.", "cells": "The film is modelled by 5 periodic cells, with no surface, which were chosen from 12 for a low energy and a wide gap. Each was built from chosen groups, with no dangling bond, by Wooten, Winer and Weaire's bond switching on our own rough springs, at a chosen 2.2 g/cm³, so its chemistry is assumed, and a deposited film has more defects. The learned potential PET-MAD-S 1.6 then relaxed each, with or without a brief anneal, and kept whichever of 60 or more local disturbances lowered it, and r²SCAN+rVV10 relaxed it to zero stress. This record uses 2 of them.", "check_against_measurements": "We found no measured energy of solution or charge level to check these against. Ten ions' bonds in silica, two silicate glasses and As₂Se₃ were a mean of 3.7% from those in X-ray absorption, and mostly too long, which missed our mark of 3%. The measured ions have compensating charges nearby, which these lack, and six are in a glass of another composition.", "known_errors": "Cells scatter by a median 0.14 eV, and in 10 trials another seed's first search moved the stablest energy by a mean of 0.15 eV (each about 6% of a typical one), and at worst by 0.65 eV. In cells four times as large, 9 energies at charge +1 moved by a mean of 0.02 eV (about 1%), 16 at +2 by 0.10 eV (2%), and 10 at higher charges by 0.25 eV (5%), and at worst by 0.53 eV. About a tenth of charged sites have a potential that is centred away from the guest, and can be further off. VASP's r²SCAN, at the same structures, differed from 21 energies of solution by a mean of 0.04 eV (1.5%). A search twice as hard found a site over 0.1 eV lower for 16 of 81 charges, and ended that much higher for 3. Real films have rarer and deeper sites, and other defects, than a few small cells do, and their density may differ.", "film_alone": {"atoms_in_a_cell": {"Si": 44, "O": 66}, "density_g_per_cm3": 2.22, "r²SCAN_permittivity_at_Γ_as_a_median_of_three_cells": {"static": 4.45, "optical": 2.58}, "gap_at_Γ_eV": {"r²SCAN": 3.25, "r²SCAN+rVV10": 3.2, "PBEsol": 2.83, "HSE06": 4.02, "DD-PBE0": 5.84}}, "definitions": "An energy of solution is that of moving one atom from its own crystal (bcc K, relaxed in each semilocal method on a dense mesh), or from the vacuum, to the lowest site found in a cell. Any electrons go to or from the middle of that method's gap. A real contact sets another Fermi level, and each eV higher adds the charge × 1 eV, so a negative energy needn't mean that the metal dissolves. A charge is the whole cell's, and needn't be the guest's oxidation state. Its images are corrected by Kumagai and Oba's scheme. Charges from 0 to +1 were tried. A learned potential relaxed over 100 starts in a cell, in its voids and its bonds, and at each charge r²SCAN relaxed the lowest few and some others. The guest replaces no atom, so a slow reaction with the film could end lower. A charge has values only if r²SCAN leaves no loose electron, hole or spin in the film in at least half of the cells, though the film's own bonds may take up or give a pair of electrons. A level under 0 or over the gap lies in a band. Two of the film's atoms count as bonded up to 0.33 Å over their covalent radii's sum, unless both are Si, Ge, B or P and they share two or more N, O or C neighbours. A bond is listed as broken or made only if their distance also changes by over 0.5 Å, and a metal's contacts with metals, Si or Ge aren't listed.", "stablest_charge_at_mid-gap": {"r²SCAN": "+1", "r²SCAN+rVV10": "+1", "PBEsol": "+1", "HSE06": "+1", "DD-PBE0": "+1"}, "its_mean_energy_of_solution_eV": {"from_its_crystal": {"r²SCAN": -1.65, "r²SCAN+rVV10": -1.81, "PBEsol": -1.48}, "from_the_free_atom": {"r²SCAN": -2.49, "r²SCAN+rVV10": -2.73, "PBEsol": -2.4, "HSE06": -2.32, "DD-PBE0": -2.43}}, "references'_moments_μB": {"the_free_atom": 1.0}, "methods_agree_on": {"the_sign_from_its_crystal": true, "the_sign_from_the_free_atom": true}, "by_charge": {"+1": {"mean_from_its_crystal_eV": {"r²SCAN": -1.65, "r²SCAN+rVV10": -1.81, "PBEsol": -1.48}, "mean_from_the_free_atom_eV": {"r²SCAN": -2.49, "r²SCAN+rVV10": -2.73, "PBEsol": -2.4, "HSE06": -2.32, "DD-PBE0": -2.43}, "r²SCAN_lowest_sites": {"cell 1": {"from_its_crystal_eV": -1.74, "charge_correction_in_that_eV": 0.39, "film's_bonds_changed": "none", "neighbours_Å": "O 2.81, O 2.83, O 2.85, O 3.04, O 3.17, O 3.19, O 3.22, O 3.24", "cell's_moment_μB": 0, "atoms_within_3.6_Å_of_the_guest_xyz": "O 1.34 1.51 -1.96; O -1.11 -1.41 -2.19; O -0.64 2.69 -0.70; O -0.17 -2.85 1.04; O -1.47 -1.17 2.55; O 1.06 -1.24 2.74; O 2.87 -0.44 -1.39; O 1.77 -2.64 -0.64; O -2.80 0.53 -1.72; Si -0.23 -2.21 2.54; Si 0.43 2.88 -1.95; O 3.10 -1.21 1.15; Si -2.72 -1.06 -2.04; Si 3.11 -1.71 -0.42"}, "cell 2": {"from_its_crystal_eV": -1.55, "charge_correction_in_that_eV": 0.41, "film's_bonds_changed": "none", "neighbours_Å": "O 2.75, O 2.82, O 2.99, O 3.01, O 3.03", "cell's_moment_μB": 0, "atoms_within_3.6_Å_of_the_guest_xyz": "O 1.33 -2.37 0.46; O -0.17 2.44 -1.41; O -2.92 0.54 0.29; O -0.11 -2.49 -1.69; O 2.24 1.98 -0.55; O -1.99 1.05 2.74; O 0.53 -0.73 -3.44; Si 0.75 -3.43 -0.66"}}}}, "charges_with_no_value": {"0": "In r²SCAN an electron lies in the film, away from the guest, in most or all of the cells."}, "run_times": ["the guest's starting places, by geometry alone, 2 runs: 9 to 10 s each on 4 vCPUs (AMD EPYC).", "relaxations with a learned potential, and not DFT, 8 runs (111 atoms): 6 to 30 s each on one shared H100.", "relaxations at each charge, in r²SCAN at the searches' cutoff, in our DFT code, 2 runs (111 atoms): 643 to 834 s each on 8 vCPUs (AMD EPYC, Intel Xeon).", "single points in r²SCAN, then r²SCAN+rVV10, then PBEsol, with the search for lower states, in our DFT code, 4 runs (110 to 111 atoms): 56 to 96 s each on 8 vCPUs (AMD EPYC, Intel Xeon).", "single points in HSE06, then DD-PBE0, with the search for lower states, in our DFT code, 2 runs (110 atoms): 13 to 14 s each on one H200.", "single points in HSE06, then DD-PBE0, with the search for lower states, in our DFT code (111 atoms): 223 s on 16 vCPUs (AMD EPYC).", "relaxations of the film with the guest taken out, in r²SCAN at the searches' cutoff, in our DFT code, 2 runs (110 atoms): 41 to 98 s each on 4 vCPUs (Intel Xeon).", "single points in HSE06, then DD-PBE0, with the search for lower states, in our DFT code (111 atoms): 19 s on one H100.", "the free atom in r²SCAN, in our DFT code (1 atoms): 40 s on 8 vCPUs (AMD EPYC).", "the free atom in r²SCAN+rVV10, in our DFT code (1 atoms): 37 s on 8 vCPUs (AMD EPYC).", "the free atom in PBEsol, in our DFT code (1 atoms): 19 s on 8 vCPUs (AMD EPYC).", "the free atom in HSE06, in our DFT code (1 atoms): 25 s on 8 vCPUs (AMD EPYC).", "the free atom in DD-PBE0, in our DFT code (1 atoms): 61 s on 8 vCPUs (AMD EPYC).", "the guest's own crystal, relaxed in r²SCAN, in our DFT code (1 atoms): 12 s on 8 vCPUs (AMD EPYC).", "the guest's own crystal, relaxed in r²SCAN+rVV10, in our DFT code (1 atoms): 15 s on 8 vCPUs (AMD EPYC).", "the guest's own crystal, relaxed in PBEsol, in our DFT code (1 atoms): 11 s on 8 vCPUs (AMD EPYC)."]}